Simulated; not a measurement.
{"formula": "Ge", "space_group": "Fd-3m", "property": "a dopant's or impurity's charge states, levels and formation energy", "of": {"defect": "Ca on Ge's site"}, "series": ["Guests on Ge's site in Ge (Fd-3m)", "Ca on Ge's site in different crystals"], "results": {"r²SCAN": {"method": {"name": "r²SCAN supercell at one k-point, searched from several starting structures in PBEsol, corrected for its size, and set against HSE06's band edges, with the energies of the states that are stable or nearly so from a larger supercell of 128 atoms at four k-points", "program": "VASP 6.6.1 for the supercells and the alignment of the band edges, and our DFT code for the host's permittivities, gap in HSE06 and competing phases, with our own scripts for the search, the relaxations and the size correction", "known_error": "As it's run here, against 16 measured levels of s and p elements on a site (12 in Si or Ge), this method was 0.09 eV off on average, or 7% of the gap (34% at worst), where guessing mid-gap is 31% off. That passed our mark. It gave no value for 2 more. For impurities of all sorts it missed our pass mark in Ge, since it lacked over a fifth of the levels and it often mistook the change from one guest to another: 29 levels were 24% of the gap off on average, and mostly too high. The tests of the method as it's run here weren't blind: the calculation, and our rules for which values count, were refined after results on those cases had been seen, though nothing was fitted to them. Formation energies were checked only for 8 interstitial 3d metals in Si, and were 0.43 eV (16%) from measured ones on average, and mostly too low.", "formation_energies": "They are VASP's, all lowered by 0.07 eV, which is our DFT code's difference from it on single points at a charge of −2, each with its own elements. That is because VASP's PAW files here are lighter."}, "values": {"host_band_gap_in_HSE06_eV": 0.76, "stable_charges": [0, -2], "further_charges_may_be_stable": true, "transition_levels": [{"charges": "0/-2", "above_valence_band_eV": 0.23, "below_conduction_band_eV": 0.53}], "formation_energy_with_fermi_level_at_valence_band_top_eV": {"0": 3.55, "-1": 3.81, "-2": 4.0}, "formation_energy_with_fermi_level_in_mid_gap_eV": 3.24, "growth_for_these_energies": {"favours_the_defect": "most", "chemical_potentials_from_elements_at_0_K_eV": {"Ca": -1.65, "Ge": 0.0}, "in_equilibrium_with": ["solid CaGe₂ from the Materials Project"]}}, "bader_charges": {"method": "Bader's partition of r²SCAN's density in our DFT code, on VASP's structures and spins, in units of e. They are usually much smaller than formal charges.", "by_the_cell's_charge": {"0": {"guest": 1.35, "atom_that_it_replaces": 0.0, "nearest_neighbours": [{"element": "Ge", "count": 6, "mean_charge": -0.18, "in_the_perfect_crystal": 0.0}]}, "−2": {"guest": 1.35, "atom_that_it_replaces": 0.0, "nearest_neighbours": [{"element": "Ge", "count": 7, "mean_charge": -0.23, "in_the_perfect_crystal": 0.0}]}}}, "second_code": {"method": "Our DFT code repeated the stable states in r²SCAN as single points on VASP's structures and spins, with its own PAW files and its own energies of the elements. It then searched each for a lower electronic state, with the spin free and the atoms held. The structures, the band edges, any change in a larger supercell and any hydrogen-like estimate are taken from the first calculation, so those aren't checked.", "levels_above_valence_band": {"(0/−2)": {"VASP_eV": 0.23, "dft_eV": 0.22, "difference_as_percent_of_the_gap": -1.3}}, "formation_energy_from_the_elements_in_mid_gap": {"VASP_eV": 1.66, "dft_eV": 1.59, "difference_as_percent": -4.3}, "search_by_charge": {"0": "It found no state more than 0.05 eV lower.", "−2": "It found no state more than 0.05 eV lower."}}}, "HSE06": {"method": {"name": "HSE06 supercell at one k-point, with the atoms relaxed from where r²SCAN left them after a search in PBEsol, and corrected for its size, with r²SCAN's changes of energy in a larger supercell of 128 atoms at four k-points", "program": "Our DFT code, after the semilocal runs in VASP 6.6.1, with our own scripts for the search, the relaxations and the size correction", "known_error": "As it's run here, against 18 measured levels of s and p elements on a site (13 in Si or Ge), this method was 0.08 eV off on average, or 9% of the gap (36% at worst), and mostly too high, where guessing mid-gap is 32% off. That passed our mark. For impurities of all sorts it missed our pass mark in Ge, since it lacked over a fifth of the levels and it often mistook the change from one guest to another: 30 levels were 24% of the gap off on average, and mostly too high. The tests of the method as it's run here weren't blind: the calculation, and our rules for which values count, were refined after results on those cases had been seen, though nothing was fitted to them."}, "values": {"host_band_gap_eV": 0.76, "stable_charges": [0, -1, -2], "further_charges_may_be_stable": true, "transition_levels": [{"charges": "0/-1", "above_valence_band_eV": 0.1, "below_conduction_band_eV": 0.66, "doubt": "One of its states may have a widely spread carrier, so it is less sure"}, {"charges": "-1/-2", "above_valence_band_eV": 0.27, "below_conduction_band_eV": 0.49, "doubt": "Its hole may be widely spread, which in so small a cell makes it too deep"}]}}, "DD-RSH-CAM": {"method": {"name": "DD-RSH-CAM supercell at one k-point, with the atoms relaxed from where r²SCAN left them after a search in PBEsol, and corrected for its size, with r²SCAN's changes of energy in a larger supercell of 128 atoms at four k-points", "program": "Our DFT code, after the semilocal runs in VASP 6.6.1, with our own scripts for the search, the relaxations and the size correction", "known_error": "As it's run here, against 16 measured levels of s and p elements on a site (13 in Si or Ge), this method was 0.10 eV off on average, or 10% of the gap (42% at worst), and mostly too high, where guessing mid-gap is 31% off. That passed our mark. It gave no value for 2 more. For impurities of all sorts it missed our pass mark in Ge, since it lacked over a fifth of the levels and it often mistook the change from one guest to another: 30 levels were 23% of the gap off on average, and mostly too high. The tests of the method as it's run here weren't blind: the calculation, and our rules for which values count, were refined after results on those cases had been seen, though nothing was fitted to them."}, "values": {"host_band_gap_eV": 0.71, "stable_charges": [0, -1, -2], "further_charges_may_be_stable": true, "transition_levels": [{"charges": "0/-1", "above_valence_band_eV": 0.07, "below_conduction_band_eV": 0.64, "doubt": "One of its states may have a widely spread carrier, so it is less sure"}, {"charges": "-1/-2", "above_valence_band_eV": 0.25, "below_conduction_band_eV": 0.47, "doubt": "Its hole may be widely spread, which in so small a cell makes it too deep"}]}}}, "formation_energy_from_the_elements_in_mid_gap": {"about": "The guest comes from its element at 0 K, and any atom that it replaces returns to its own, so no compound limits their chemical potentials. The Fermi level is in the middle of HSE06's gap, and each method has its own lowest charge there. The elements have r²SCAN's structures and magnetic orders in each method, but for weak moments and moves worth under 0.05 eV, and any change that r²SCAN found in a larger supercell is added in each. Unless it's noted otherwise, the r²SCAN and rev-vdW-DF2 values are VASP's, shifted by our DFT code's difference from it on single points in r²SCAN. The HSE06 value comes from the same code and supercells as its levels, with no dispersion forces. The rev-vdW-DF2 value comes from single points in VASP on r²SCAN's structures and spins, at each charge within 0.5 eV of the lowest in r²SCAN. HSE06's and rev-vdW-DF2's formation energies haven't been checked against measurements.", "r²SCAN": {"program": "VASP, shifted towards our DFT code", "charge": -2, "energy_eV": 1.59}, "HSE06": {"program": "our DFT code", "charge": -2, "energy_eV": 1.89, "by_charge_with_fermi_level_at_valence_band_top_eV": {"0": 2.27, "−1": 2.37, "−2": 2.64}}, "rev-vdW-DF2": {"program": "VASP, shifted towards our DFT code", "charge": -2, "energy_eV": 0.88}, "agreement": {"on_the_sign": "they agree", "spread_eV": 1.01, "spread_as_percent_of_the_mean_size": 69}}, "explaining_quantities": {"about": "These are for the first supercell, and the charges that came out stable, except those whose energy is only an estimate. Each functional relaxes from the last one's structure, and stops once it's predicted to gain under 8 meV more (16 in r²SCAN, after its first step), so distances may be a few hundredths of an Å off its own minimum, or still the last one's. One k-point can split bonds that should be equal, by as much as 6% for a soft centre in a narrow gap, and so a splitting of that size doesn't show a real distortion. A guest's move off its site may be false too. Orbitals are Kohn–Sham ones at the supercell's one k-point, which misses the band edges, and count from that functional's own valence-band top with no correction for the cell's charge, so they aren't transition levels. The nearest atoms needn't all be bonded.", "host_band_edges_on_r²SCAN's_structure_with_the_mean_potentials_aligned": {"r²SCAN": {"valence_band_top_eV": 0.0, "conduction_band_bottom_eV": 0.39}, "HSE06": {"valence_band_top_eV": -0.14, "conduction_band_bottom_eV": 0.62}}, "host_static_permittivity_in_r²SCAN_principal_values": [17.6, 17.6, 17.6], "r²SCAN": {"moments_and_shares": "within VASP's atomic spheres", "nearest_atoms_of_the_replaced_atom_Å": {"Ge": [2.45, 2.45, 2.46, 2.46]}, "by_charge": {"0": {"nearest_atoms_Å": {"Ge": [2.73, 2.83, 2.95, 2.96, 3.24, 3.25]}, "guest_off_its_site_Å": 1.3, "largest_move_of_a_host_atom_Å": 1.16, "the_cell's_moment_μB": 0, "highest_filled_orbital": {"eV": -0.42, "percent_on_the_guest": 1}, "lowest_empty_orbital": {"eV": 0.53, "percent_on_the_guest": 3}}, "-2": {"nearest_atoms_Å": {"Ge": [2.82, 2.85, 2.86, 2.88, 3.13, 3.17, 3.22]}, "largest_move_of_a_host_atom_Å": 1.63, "the_cell's_moment_μB": 0, "highest_filled_orbital": {"eV": -0.11, "percent_on_the_guest": 3}, "lowest_empty_orbital": {"eV": 1.03, "percent_on_the_guest": 1}}}}, "HSE06": {"moments_and_shares": "Hirshfeld's and Voronoi's, in our DFT code", "nearest_atoms_of_the_replaced_atom_Å": {"Ge": [2.45, 2.45, 2.46, 2.46]}, "by_charge": {"0": {"nearest_atoms_Å": {"Ge": [2.73, 2.81, 2.94, 2.95, 3.25, 3.25]}, "guest_off_its_site_Å": 1.29, "largest_move_of_a_host_atom_Å": 1.15, "the_cell's_moment_μB": 0, "highest_filled_orbital": {"eV": -0.44, "percent_on_the_guest": 7}, "lowest_empty_orbital": {"eV": 0.81, "percent_on_the_guest": 4}}, "-1": {"nearest_atoms_Å": {"Ge": [2.78, 2.85, 2.89, 2.89, 3.16, 3.18]}, "guest_off_its_site_Å": 1.22, "largest_move_of_a_host_atom_Å": 1.48, "the_cell's_moment_μB": 1, "moment_on_the_guest_μB": 0.06, "highest_filled_orbital": {"eV": -0.01, "percent_on_the_guest": 4}, "lowest_empty_orbital": {"eV": 0.46, "percent_on_the_guest": 5}}, "-2": {"nearest_atoms_Å": {"Ge": [2.81, 2.84, 2.86, 2.87, 3.13, 3.17, 3.22]}, "largest_move_of_a_host_atom_Å": 1.63, "the_cell's_moment_μB": 0, "highest_filled_orbital": {"eV": -0.17, "percent_on_the_guest": 4}, "lowest_empty_orbital": {"eV": 1.39, "percent_on_the_guest": 2}}}}, "DD-RSH-CAM": {"moments_and_shares": "Hirshfeld's and Voronoi's, in our DFT code", "nearest_atoms_of_the_replaced_atom_Å": {"Ge": [2.45, 2.45, 2.46, 2.46]}, "by_charge": {"0": {"nearest_atoms_Å": {"Ge": [2.74, 2.81, 2.93, 2.94, 3.23, 3.23]}, "guest_off_its_site_Å": 1.31, "largest_move_of_a_host_atom_Å": 1.17, "the_cell's_moment_μB": 0, "highest_filled_orbital": {"eV": -0.45, "percent_on_the_guest": 3}, "lowest_empty_orbital": {"eV": 0.74, "percent_on_the_guest": 4}}, "-1": {"nearest_atoms_Å": {"Ge": [2.78, 2.84, 2.88, 2.89, 3.14, 3.16, 3.46]}, "guest_off_its_site_Å": 1.24, "largest_move_of_a_host_atom_Å": 1.5, "the_cell's_moment_μB": 1, "moment_on_the_guest_μB": 0.06, "highest_filled_orbital": {"eV": 0.0, "percent_on_the_guest": 4}, "lowest_empty_orbital": {"eV": 0.4, "percent_on_the_guest": 5}}, "-2": {"nearest_atoms_Å": {"Ge": [2.8, 2.83, 2.85, 2.87, 3.11, 3.14, 3.2]}, "largest_move_of_a_host_atom_Å": 1.65, "the_cell's_moment_μB": 0, "highest_filled_orbital": {"eV": -0.16, "percent_on_the_guest": 4}, "lowest_empty_orbital": {"eV": 1.28, "percent_on_the_guest": 2}}}}}, "structure": {"host": {"relaxed_in": "r²SCAN", "relaxed_by": "our DFT code", "origin_choice": 2, "cell": {"a": 5.676}, "sites": [["Ge", "8a", 0.125, 0.125, 0.125]], "starting_structure": "a measured one from the Crystallography Open Database"}, "defect_in_r²SCAN": {"supercell_vectors_Å": [[8.515, -8.515, 0.0], [8.515, 0.0, 8.515], [0.0, -8.515, 8.515]], "the_16_nearest_atoms_from_the_guest_by_charge_Å": {"0": [["Ge", -1.94, 1.92, 0.06], ["Ge", 1.94, -1.96, 0.62], ["Ge", 0.94, 1.34, -2.45], ["Ge", -1.36, -0.98, -2.45], ["Ge", 2.79, 0.16, 1.64], ["Ge", -0.18, -2.8, 1.63], ["Ge", -0.29, 3.08, 1.52], ["Ge", -3.1, 0.28, 1.52], ["Ge", 1.14, 1.58, 2.88], ["Ge", -1.6, -1.16, 2.88], ["Ge", 2.6, -2.62, -1.58], ["Ge", 2.53, 2.96, -1.37], ["Ge", -2.98, -2.56, -1.37], ["Ge", 4.03, 1.64, 0.1], ["Ge", -1.66, -4.04, 0.1], ["Ge", -0.22, 0.2, 4.4]], "-2": [["Ge", -1.9, 2.02, 0.49], ["Ge", -1.82, -0.53, -2.12], ["Ge", 0.58, 1.89, -2.06], ["Ge", 1.74, -1.65, 1.59], ["Ge", -0.67, -2.19, 2.14], ["Ge", 2.23, 0.76, 2.12], ["Ge", 2.23, -2.16, -0.84], ["Ge", -3.43, 0.78, 2.02], ["Ge", -3.38, -2.07, -0.9], ["Ge", -2.08, -0.68, 3.46], ["Ge", -2.05, -3.53, 0.6], ["Ge", -0.69, 3.54, 2.02], ["Ge", 0.75, 2.17, 3.46], ["Ge", 2.15, 3.47, -0.89], ["Ge", 3.61, 2.13, 0.6], ["Ge", -0.67, -2.1, -3.63]]}}}, "notes": {"on all the methods": ["Charges from 0 to −2 were calculated, in a supercell of 54 atoms whose images lie 12.0 Å apart. There, at one mean-value k-point, away from Γ, VASP relaxed 53 defect structures with PBEsol, and then, with r²SCAN, the best at each charge that the defect held. A relaxation stops, often at its first step in the second functional, once it is predicted to gain under 4 meV more in the first or 8 meV in the second (16 after its first step), and that gain is counted. One that runs out of steps may have up to 50 meV left. The size correction (after Kumagai and Oba) uses a static permittivity of 17.6. Across a direct gap of only 0.35 eV that permittivity may be too large, and so the correction too small. Of the structures in PBEsol, 36 began from random distortions, at charges of 0, −1 and −2. Where PBEsol left other forms near the best there, the lowest few were relaxed in r²SCAN too. Last, four in PBEsol began from the best structure of a nearby charge. That stage, with its finds carried to nearby charges, lowered the first supercell's own state by 0.54 eV at −2. Since the first supercell's size can decide between close structures, one more of them, at a charge of −1, was relaxed in r²SCAN in a larger one too. No clearly lower state came of that.", "No run was made at a positive charge, since the search stops where PBEsol shows no level of the defect's own for more holes, so such a state isn't ruled out.", "Only the nearest neighbours are listed, so longer bonds may be left out.", "Every value leaves out spin–orbit coupling, which in r²SCAN narrows the host's gap by 0.09 eV (26%).", "The host was relaxed with its symmetry kept. On a coarser k-mesh that both codes took, VASP's gap with the supercell's PAW files differs from our DFT code's in HSE06 by −0.033 eV (−4.3%), and in DD-RSH-CAM by −0.028 eV (−4.0%).", "DD-RSH-CAM's share of exact exchange comes from the electronic permittivity in r²SCAN, and wasn't made self-consistent. Fitted to the screening in the random-phase approximation on r²SCAN's bands, its inverse range is 1.20 Å⁻¹.", "On r²SCAN's lattice Ge's conduction-band bottom lies at Γ in r²SCAN, and in HSE06 the valleys at Γ and L are level to within 0.01 eV. A shallow donor's estimate takes the mass at Γ, which is much lighter, so it is too shallow.", "The search can still miss a lower structure. In 91 settled defects of a random sample, twelve further random starting structures at each charge that they held lowered the least energy at some Fermi level by over 0.1 eV in 11, in r²SCAN's first supercell. The median of those falls was 0.4 eV (17% of the gap), and the largest 1.9 eV. Counting unstable charges too, 27 of 424 states fell by over 0.1 eV. This record's values include no such further random structures.", "To scale any error here, 0.1 eV is 13% of this crystal's gap in HSE06. The tests and other runs of ours that the methods' notes cite mostly used earlier builds of the programs."], "on r²SCAN": ["Aligned by the mean electrostatic potential, HSE06's valence-band top lies 0.14 eV below r²SCAN's, and its conduction-band bottom 0.23 eV above r²SCAN's, whose gap is 0.39 eV with the supercell's settings. Unless it is said below, a deep level stays put while those edges move, so its depth changes by that edge's shift.", "With r²SCAN, VASP also relaxed the states that are stable or nearly so in a larger supercell, of 128 atoms whose images lie 16.1 Å apart, and corrected them likewise. That changed their energies by +0.83 eV at 0, +0.42 eV at −1 and +0.34 eV at −2. In that cell they and the perfect crystal were last relaxed with four k-points in place of one, which by itself changed their energies by up to 0.34 eV, except that a state with a trapped or a widely spread carrier kept one, and takes that change from a state without it. The results include those changes, while the structures and the relaxation that follows a capture are the first cell's. Any other charge takes the change of the nearest one that was repeated. Counting from the valence-band top, the first cell alone gave (0/−2) at 0.47 eV. A still larger cell might move (0/−2) and the formation energy by up to as much again, either way.", "The level (0/−2) takes more than one electron at once, but there the charge −1 lies 0.03 eV higher, so near that a negative U isn't shown.", "At a charge of −2, it has 7 Ge at 2.82 to 3.22 Å, where Ge had 4 Ge at 2.46 Å, and lies 1.2 Å off the site, and one Ge atom has moved 1.6 Å away from the defect's site. At a charge of 0, it has 6 Ge at 2.73 to 3.25 Å, where Ge had 4 Ge at 2.46 Å, and lies 1.3 Å off the site, and one Ge atom has moved 1.2 Å away from the defect's site.", "The following capture's numbers are only for information, and aren't settled, since a carrier has a wide orbital, which so small a cell confines. At a charge of 0 the defect can capture an electron from the conduction-band bottom, which frees 0.50 eV. The atoms then move, by 6.9 amu^½ Å in mass-weighted distance. Any error in HSE06's gap passes into these energies. This capture is at the level (0/−1), 0.26 eV above the valence-band top and 0.50 eV below the conduction-band bottom. That isn't among the levels above, since the state at a charge of −1 misses being stable by 0.03 eV where it comes nearest. In that state, with one unpaired electron, it has 6 Ge at 2.80 to 3.17 Å, where Ge had 4 Ge at 2.46 Å, and lies 1.2 Å off the site, and one Ge atom has moved 1.5 Å away from the defect's site.", "The chemical potentials rest on energies at 0 K in r²SCAN, by our DFT code, of the elements, the host and any competing phases, each relaxed within its symmetry and searched for lower magnetic states in small cells. Those phases were picked from lists of known and predicted crystals by earlier calculations and learned potentials' estimates, so one may have been missed. Unmeasured cells that seem to be only the host with a little of the guest weren't counted.", "At a charge of 0 the larger supercell changed the energy by far more than is usual, so the two cells may have relaxed to different structures, and the energies and levels there are less sure. The capture's numbers may then be far off, since its energy includes that change, and its relaxation is the first cell's."], "on HSE06": ["Our DFT code then relaxed the perfect cell and three of the defect's structures in HSE06, on the same lattice. The perfect cell's atoms hardly moved. The valence-band top is the perfect cell's highest level, moved by HSE06's step from its k-point to the true top, and the gap of 0.8 eV is HSE06's by our DFT code.", "A carrier is widely spread in the hybrid. In so small a cell such a hole's exchange with itself and the size correction tend to make its level too deep, and it may really be shallow.", "At each structure's end our DFT code searched for a lower electronic state, with the net spin free. The atoms were held in that search, so it can miss a state that is lower only once they have moved. For the states that count it found none more than 0.03 eV lower.", "With r²SCAN, VASP also relaxed the states that are stable or nearly so in a larger supercell, of 128 atoms whose images lie 16.1 Å apart, and corrected them likewise. That changed their energies by +0.83 eV at 0, +0.42 eV at −1 and +0.34 eV at −2. In that cell they and the perfect crystal were last relaxed with four k-points in place of one, which by itself changed their energies by up to 0.34 eV, except that a state with a trapped or a widely spread carrier kept one, and takes that change from a state without it. HSE06 wasn't run in that cell, and its energies at those charges are given the same changes. A still larger cell might move a level by up to as much again, either way. Any other charge takes the change of the nearest one that was repeated.", "As the Fermi level rises through the gap, the defect's charge goes from 0 to −1, then −2. (0/−1) lies 0.10 eV above the valence-band top and 0.66 eV below the conduction-band bottom. (−1/−2) lies 0.27 eV above the valence-band top and 0.49 eV below the conduction-band bottom. No positive state was found to be stable in the gap.", "Counting from the valence-band top, the study from r²SCAN's energies, in the same gap, has (0/−2) at 0.23 eV.", "At a charge of −2, it has 7 Ge at 2.81 to 3.22 Å, where Ge had 4 Ge at 2.46 Å, and lies 1.2 Å off the site, and one Ge atom has moved 1.6 Å away from the defect's site. At a charge of −1, with one unpaired electron and 33% of the atoms' spin on two Ge and one Ca, it has 6 Ge at 2.78 to 3.18 Å, where Ge had 4 Ge at 2.46 Å, and lies 1.2 Å off the site, and one Ge atom has moved 1.5 Å away from the defect's site. At a charge of 0, it has 6 Ge at 2.73 to 3.25 Å, where Ge had 4 Ge at 2.46 Å, and lies 1.3 Å off the site, and one Ge atom has moved 1.2 Å away from the defect's site.", "The defect's own relaxation in HSE06 gained 0.01 eV at 0, 0.01 eV at −1 and 0.00 eV at −2. At a charge of −1 a carrier has a wide orbital, which in so small a cell gains up to 0.11 eV too much by exchange with itself, so it may be bound that much less.", "The following capture's numbers are only for information, and aren't settled, since a carrier has a wide orbital, which so small a cell confines. At a charge of −1 the defect can capture an electron from the conduction-band bottom, which frees 0.49 eV. The atoms then move, by 4.9 amu^½ Å in mass-weighted distance, and give 0.23 eV to phonons, so the emission peaks at 0.26 eV. By the forces that set off that motion, the phonons' mean energy is 17 meV, and so the Huang–Rhys factor is 14. That makes the band 0.14 eV wide at half its height in the cold, and 0.26 eV at 300 K. The two states' parabolas cross 0.08 eV up, which is the classical barrier to capture without light. Any error in HSE06's gap passes into these energies.", "The charge −1 is stable by only 0.09 eV, which is within this method's error, so it may not be stable at all.", "At a charge of 0 the larger supercell changed the energy by far more than is usual, so the two cells may have relaxed to different structures, and the energies and levels there are less sure."], "on DD-RSH-CAM": ["Our DFT code then relaxed the perfect cell and three of the defect's structures in DD-RSH-CAM, on the same lattice. The perfect cell's atoms hardly moved. The valence-band top is the perfect cell's highest level, moved by DD-RSH-CAM's step from its k-point to the true top, and the gap of 0.7 eV is DD-RSH-CAM's by our DFT code. DD-RSH-CAM's share of exact exchange falls from 100% at short range to 6% at long range, which is the inverse of the crystal's electronic permittivity, and is half way between at 0.4 Å.", "A carrier is widely spread in the hybrid. In so small a cell such a hole's exchange with itself and the size correction tend to make its level too deep, and it may really be shallow.", "At each structure's end our DFT code searched for a lower electronic state, with the net spin free. The atoms were held in that search, so it can miss a state that is lower only once they have moved. For the states that count it found none more than 0.03 eV lower.", "With r²SCAN, VASP also relaxed the states that are stable or nearly so in a larger supercell, of 128 atoms whose images lie 16.1 Å apart, and corrected them likewise. That changed their energies by +0.83 eV at 0, +0.42 eV at −1 and +0.34 eV at −2. In that cell they and the perfect crystal were last relaxed with four k-points in place of one, which by itself changed their energies by up to 0.34 eV, except that a state with a trapped or a widely spread carrier kept one, and takes that change from a state without it. DD-RSH-CAM wasn't run in that cell, and its energies at those charges are given the same changes. A still larger cell might move a level by up to as much again, either way. Any other charge takes the change of the nearest one that was repeated.", "As the Fermi level rises through the gap, the defect's charge goes from 0 to −1, then −2. (0/−1) lies 0.07 eV above the valence-band top and 0.64 eV below the conduction-band bottom. (−1/−2) lies 0.25 eV above the valence-band top and 0.47 eV below the conduction-band bottom. No positive state was found to be stable in the gap.", "Counting from the valence-band top, the study from r²SCAN's energies, in HSE06's gap of 0.8 eV, has (0/−2) at 0.23 eV. That puts (0/−2) 0.53 eV below HSE06's conduction-band bottom.", "At a charge of −2, it has 7 Ge at 2.80 to 3.20 Å, where Ge had 4 Ge at 2.46 Å, and lies 1.2 Å off the site, and one Ge atom has moved 1.6 Å away from the defect's site. At a charge of −1, with one unpaired electron, it has 6 Ge at 2.78 to 3.16 Å, where Ge had 4 Ge at 2.46 Å, and lies 1.2 Å off the site, and one Ge atom has moved 1.5 Å away from the defect's site. At a charge of 0, it has 6 Ge at 2.74 to 3.23 Å, where Ge had 4 Ge at 2.46 Å, and lies 1.3 Å off the site, and one Ge atom has moved 1.2 Å away from the defect's site.", "The defect's own relaxation in DD-RSH-CAM gained 0.02 eV at 0, 0.02 eV at −1 and 0.02 eV at −2. At a charge of −1 a carrier has a wide orbital, which in so small a cell gains up to 0.10 eV too much by exchange with itself, so it may be bound that much less.", "The following capture's numbers are only for information, and aren't settled, since a carrier has a wide orbital, which so small a cell confines. At a charge of −1 the defect can capture an electron from the conduction-band bottom, which frees 0.47 eV. The atoms then move, by 5.0 amu^½ Å in mass-weighted distance, and give 0.21 eV to phonons, so the emission peaks at 0.26 eV. By the forces that set off that motion, the phonons' mean energy is 16 meV, and so the Huang–Rhys factor is 13. That makes the band 0.13 eV wide at half its height in the cold, and 0.25 eV at 300 K. The two states' parabolas cross 0.08 eV up, which is the classical barrier to capture without light. Any error in DD-RSH-CAM's gap passes into these energies.", "The charge −1 is stable by only 0.09 eV, which is within this method's error, so it may not be stable at all.", "At a charge of 0 the larger supercell changed the energy by far more than is usual, so the two cells may have relaxed to different structures, and the energies and levels there are less sure."]}, "run_times": ["HSE06 single point, with a search for lower states, in our DFT code (54 atoms): 136 s on 8 vCPUs (AMD EPYC).", "HSE06 relaxation, with a search for lower states, in our DFT code, 4 runs (54 atoms): 59 to 390 s each on 8 vCPUs (AMD EPYC, Intel Xeon).", "HSE06 band edges of the host in our DFT code (2 atoms): 6 s on 16 vCPUs (AMD EPYC).", "DD-RSH-CAM single point, with a search for lower states, in our DFT code (54 atoms): 165 s on 8 vCPUs (AMD EPYC).", "DD-RSH-CAM relaxation, with a search for lower states, in our DFT code, 4 runs (54 atoms): 87 to 554 s each on 8 vCPUs (AMD EPYC, Intel Xeon).", "DD-RSH-CAM band edges of the host in our DFT code (2 atoms): 5 s on 16 vCPUs (AMD EPYC).", "HSE06 single point, with a search for lower states, in our DFT code (54 atoms): 12 s on one H200.", "DD-RSH-CAM single point, with a search for lower states, in our DFT code (54 atoms): 18 s on one H200.", "HSE06 single point of a reference in our DFT code, 2 runs (1 to 2 atoms): 12 to 16 s each on 8 vCPUs (AMD EPYC).", "r²SCAN single point, with a search for lower states, in our DFT code, 3 runs (54 atoms): 27 to 47 s each on 8 vCPUs (AMD EPYC, Intel Xeon).", "r²SCAN single point of a reference in our DFT code, 2 runs (1 to 2 atoms): 4 s each on 8 vCPUs (AMD EPYC)."]}